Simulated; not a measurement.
{"formula": "PtSe2", "space_group": "R-3m", "property": "orbital make-up of the electronic states", "method": {"name": "r²SCAN+rVV10, with Löwdin's projections of the states", "program": "our DFT code", "known_error": "In our tests on 61 crystals, our DFT code and VASP agreed within 0.05 eV on a centre and 1 point on a share nine times in ten, but another choice of orbitals often changes a share by 10 to 60% of itself, and typically moves a centre by 0.1 eV, or by 0.3 for an early metal's d and 0.7 for a metal's p."}, "notes": ["Our DFT code projects the states on free atoms' orbitals, made orthogonal by Löwdin's method, and our own script averages over energy, so counts and shares are approximate.", "A shell's centre is the mean energy of the middle 80% of its filled states, over all its element's atoms, and its marks are the means around their 10% and 90% points. Its count includes its share of the bonds, so a formally empty shell has one too.", "Energies are from the valence-band top, and states are counted down to −12 eV, or −17 for Se 4p. A shell may have gaps between its marks, so its centre is a mean and needn't be a level. Weight in a distant band can pull a mark far out, and the centre too.", "The shares of the highest filled and the lowest empty state are means over any states that are degenerate with them. Those within 0.3 eV can differ, since a flatter band nearby can outweigh that state.", "The rest of the states lies in shells that aren't named, such as most elements' outer s, or in no orbital, as between the atoms. Most metals' empty p shells aren't projected on, so their neighbours' counts and shares take in part of that weight.", "These states are calculated without spin–orbit coupling, which would split Pt 5d and Se 4p."], "caution": "The crystal's structure or ground state is in some doubt; see the notes after the results.", "values": {"filled_shells": {"Pt 5d": {"electrons_per_atom": 8.4, "centre_eV": -4.4, "lower_mark_eV": -6.3, "upper_mark_eV": -2.2}, "Se 4p": {"electrons_per_atom": 4.3, "centre_eV": -3.81, "lower_mark_eV": -6.6, "upper_mark_eV": -1.2}}, "shares_within_0.3_eV_of_the_valence_band_top_percent": {"Se 4p": 91, "Pt 5d": 6, "the rest": 3}, "shares_within_0.3_eV_of_the_conduction_band_bottom_percent": {"Se 4p": 55, "Pt 5d": 36, "the rest": 9}, "shares_of_the_highest_filled_state_percent": {"Se 4p": 98, "the rest": 2}, "shares_of_the_lowest_empty_state_percent": {"Se 4p": 47, "Pt 5d": 42, "the rest": 12}}, "structure": {"cell": {"a": 3.708, "c": 33.216}, "sites": [["Pt", "6c", 0, 0, 0.0804], ["Se", "6c", 0, 0, 0.2132], ["Se", "6c", 0, 0, 0.3745]], "relaxed_in": "r²SCAN+rVV10", "starting_structure": "a calculated one from the Open Quantum Materials Database"}, "ground_state": {"method": "r²SCAN+rVV10", "program": "our DFT code", "energy_above_hull_meV_per_atom": 5, "magnetic_order": "none"}, "notes_on_the_results": {"notes": ["The remaining notes are on the crystal's structure and ground state.", "The crystal lies 5 meV per atom above another structure of this formula, a measured one (COD 1539198) in space group P-3m1.", "In r²SCAN+rVV10, a gap as narrow as this crystal's is often half the real one, or less."]}, "run_times": {"this_property": ["Our DFT code, r²SCAN+rVV10 single point with density of states (6 atoms, 9×9×9 k-mesh, 17×17×17 k-mesh for the density of states): 14 s on 16 vCPUs (AMD EPYC)."]}}